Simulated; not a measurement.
{"formula": "LiZrPtTl", "space_group": "F-43m", "property": "spin–orbit splittings at the band edges", "method": {"name": "r²SCAN with spin–orbit coupling", "program": "dft", "known_error": "In our tests on 11 semiconductors with no atom heavier than tellurium, r²SCAN's split-off energies were typically 5% under the measured ones (in Carrier and Wei, arXiv:cond-mat/0403409), while its gaps are usually too narrow, and its spin splittings have had only one test against measurement (Sakano et al., arXiv:1205.3005)."}, "notes": ["The bands, and so the gap, were made self-consistent with spin–orbit coupling, with no atom moved.", "Coordinates of k are in the reciprocal axes of the conventional cell.", "The remaining notes are on the crystal's structure and ground state.", "In an intermetallic compound, boride, carbide or silicide of a transition metal, the gap in r²SCAN can be too wide as well as too narrow."], "values": {"r²SCAN_gap_without_the_coupling_eV": 1.11, "r²SCAN_gap_with_the_coupling_eV": 1.1, "valence_top_at": "near k = (0.21, 0.21, 0)", "conduction_bottom_at": "near k = (1, 0.04, 0.04)", "valence_spin_splitting_meV": 11, "conduction_spin_splitting_meV": 52, "conduction_spin_splitting_coefficient_α_eV_Å": 0.47}, "structure": {"cell": {"a": 6.553}, "sites": [["Li", "4a", 0, 0, 0], ["Zr", "4c", 0.25, 0.25, 0.25], ["Pt", "4b", 0.5, 0.5, 0.5], ["Tl", "4d", 0.75, 0.75, 0.75]], "relaxed_in": "r²SCAN", "starting_structure": "a calculated one from the Open Quantum Materials Database"}, "ground_state": {"method": "r²SCAN", "program": "dft", "energy_above_hull_meV_per_atom": 78, "magnetic_order": "none"}, "notes_on_the_results": {"notes": ["Without the coupling, neither edge is a threefold level that lies clear of the other bands, so no split-off energy is given.", "Spins at the valence edge: the band's two branches lie 11 meV apart. The edge is a valley away from the k-points at which time reversal makes them meet, so it has no linear coefficient.", "Spins at the conduction edge: the band's two branches lie 52 meV apart. The edge lies 0.057 Å⁻¹ from X, where time reversal makes them meet, and 15 meV lower than the band there. Near X they part by 2αk, with a linear coefficient α of 0.47 eV Å across [1 0 0] and next to nothing along it. The spins turn the opposite way to k as k goes round the point, in Dresselhaus's pattern. Their component along any one axis makes up at most 50% of their squared length, with each direction of k weighted by its splitting squared. The points that are equivalent to it, or nearly, have other axes, and over them all the share is 33%. Rashba's pattern makes up 0% of the spins' squared length, with the same weights."]}, "run_times": {"this_property": ["r²SCAN+SOC single point with band energies (4 atoms, 5×5×5 k-mesh, with a search for the band edges over many further k-points): 21 s on 4 vCPUs (Intel Xeon)."]}}